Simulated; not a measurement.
{"formula": "TaBe3", "space_group": "R-3m", "property": "Bader charges", "method": {"name": "r²SCAN, with Bader's analysis of the density", "program": "our DFT code", "known_error": "In our tests on over 100 crystals, our DFT code's and VASP's mean charges of an element differed by 0.01 e in the median, and by about 0.3 e at most, in perchlorates, where our DFT code's match a calculation with all the electrons."}, "notes": ["Sites are numbered by element in the order of the structure's list, and are given only where an element's atoms differ by 0.05 e or more.", "A Bader charge is not an oxidation state: in a salt it's usually smaller, and in an alloy it also counts how the atoms share the space.", "Our own script averages the atoms' charges, and gives any maximum of the density on a bond between two like atoms of a non-metal or metalloid to those atoms.", "Electrons between the atoms, as in an electride, count as an atom's unless the density has a maximum there.", "The values leave out spin–orbit coupling."], "structure": {"cell": {"a": 4.546, "c": 20.87}, "sites": [["Ta", "3a", 0, 0, 0], ["Ta", "6c", 0, 0, 0.1401], ["Be", "3b", 0, 0, 0.5], ["Be", "6c", 0, 0, 0.3345], ["Be", "18h", 0.1635, 0.8365, 0.2521]], "relaxed_in": "r²SCAN", "starting_structure": "a calculated one from the Materials Project"}, "values": {"mean_charges_e": {"Ta": 0.25, "Be": -0.08}, "charges_of_unlike_sites_e": {"Ta1": 0.51, "Ta2": 0.12, "Be1": 0.61, "Be2": -1.58, "Be3": 0.3}, "mean_basin_volumes_Å3": {"Ta": 16.9, "Be": 8.2}}, "ground_state": {"method": "r²SCAN", "program": "our DFT code", "energy_above_hull_meV_per_atom": 0, "magnetic_order": "none"}, "run_times": {"this_property": ["Our DFT code, r²SCAN single point with Bader charges (12 atoms, 864 k-points): 65 s on 4 vCPUs (AMD EPYC)."]}}